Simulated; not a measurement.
{"formula": "MgZn3S4", "space_group": "I-42m", "property": "Bader charges", "method": {"name": "r²SCAN, with Bader's analysis of the density", "program": "our DFT code", "known_error": "In our tests on over 100 crystals, our DFT code's and VASP's mean charges of an element differed by 0.01 e in the median, and by about 0.3 e at most, in perchlorates, where our DFT code's match a calculation with all the electrons."}, "notes": ["A Bader charge is not an oxidation state: in a salt it's usually smaller, and in an alloy it also counts how the atoms share the space.", "Our own script averages the atoms' charges, and gives any maximum of the density on a bond between two like atoms of a non-metal or metalloid to those atoms.", "The remaining notes are on the crystal's structure and ground state.", "The gap in r²SCAN is typically 20 to 30% too narrow, by our tests."], "values": {"mean_charges_e": {"Mg": 1.67, "Zn": 0.96, "S": -1.14}, "mean_basin_volumes_Å3": {"Mg": 6.2, "Zn": 13.3, "S": 29.1}}, "structure": {"cell": {"a": 5.459, "c": 10.907}, "sites": [["Mg", "2a", 0, 0, 0], ["Zn", "2b", 0, 0, 0.5], ["Zn", "4d", 0, 0.5, 0.25], ["S", "8i", 0.2423, 0.2423, 0.3718]], "relaxed_in": "r²SCAN", "starting_structure": "a calculated one from the Alexandria database"}, "ground_state": {"method": "r²SCAN", "program": "our DFT code", "energy_above_hull_meV_per_atom": 17, "magnetic_order": "none"}, "run_times": {"this_property": ["Our DFT code, r²SCAN single point with Bader charges (8 atoms, 245 k-points): 7 s on 4 vCPUs (AMD EPYC)."]}}